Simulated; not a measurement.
{"formula": "Pd4In3Sn", "space_group": "Im-3m", "property": "Bader charges", "method": {"name": "r²SCAN, with Bader's analysis of the density", "program": "our DFT code", "known_error": "In our tests on over 100 crystals, our DFT code's and VASP's mean charges of an element differed by 0.01 e in the median, and by about 0.3 e at most, in perchlorates, where our DFT code's match a calculation with all the electrons."}, "notes": ["A Bader charge is not an oxidation state: in a salt it's usually smaller, and in an alloy it also counts how the atoms share the space.", "Our own script averages the atoms' charges, and gives any maximum of the density on a bond between two like atoms of a non-metal or metalloid to those atoms.", "Electrons between the atoms, as in an electride, count as an atom's unless the density has a maximum there.", "The values leave out spin–orbit coupling."], "structure": {"cell": {"a": 6.564}, "sites": [["Pd", "8c", 0.25, 0.25, 0.25], ["In", "6b", 0, 0.5, 0.5], ["Sn", "2a", 0, 0, 0]], "relaxed_in": "r²SCAN", "starting_structure": "a calculated one from the Alexandria database"}, "values": {"mean_charges_e": {"Pd": -0.58, "In": 0.61, "Sn": 0.48}, "mean_basin_volumes_Å3": {"Pd": 18.4, "In": 16.5, "Sn": 18.1}}, "ground_state": {"method": "r²SCAN", "program": "our DFT code", "energy_above_hull_meV_per_atom": 49, "magnetic_order": "none"}, "run_times": {"this_property": ["Our DFT code, r²SCAN single point with Bader charges (8 atoms, 9×9×9 k-mesh): 11 s on 4 vCPUs (AMD EPYC)."]}}